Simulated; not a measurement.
{"formula": "Sr4NiCoFe2O12", "space_group": "Cm", "property": "band gap", "method": {"name": "HSE06, without phonons or spin–orbit coupling", "program": "dft", "known_error": "In our tests HSE06 and r²SCAN disagreed on which magnets are half-metals, as on Co₂MnSi and Co₂FeSi, and we have no test of one spin's gap against measurement."}, "notes": ["HSE06 exaggerates a metal's splitting of the spins, and can make a half-metal of one that really has no such gap, or no moments.", "The calculation keeps the crystal's symmetry, so it could miss a gap that needs orbitals or charges to order, or atoms to pair.", "The remaining notes are on the crystal's structure and ground state.", "r²SCAN+U can choose the wrong magnetic order, or give one to a crystal that really has none.", "With a U, an order of the d orbitals can distort a crystal far more than it really does."], "caution": "The crystal's structure or ground state is in some doubt; see the notes after the results.", "structure": {"cell": {"a": 9.358, "b": 5.439, "c": 9.347, "beta": 108.57}, "sites": [["Sr", "2a", 0, 0, 0], ["Sr", "2a", 0.2452, 0, 0.7514], ["Sr", "2a", 0.4952, 0, 0.4964], ["Sr", "2a", 0.7497, 0, 0.2447], ["Ni", "2a", 0.3757, 0, 0.124], ["Co", "2a", 0.6227, 0, 0.8756], ["Fe", "2a", 0.1229, 0, 0.3699], ["Fe", "2a", 0.8716, 0, 0.6224], ["O", "2a", 0.2529, 0, 0.2538], ["O", "2a", 0.5041, 0, 0.9929], ["O", "2a", 0.7328, 0, 0.748], ["O", "2a", 0.9945, 0, 0.497], ["O", "4b", 0.0035, 0.2462, 0.2502], ["O", "4b", 0.245, 0.2512, 0.5007], ["O", "4b", 0.2506, 0.2483, 0.998], ["O", "4b", 0.4873, 0.2577, 0.7454]], "relaxed_in": "r²SCAN+U (U = 2.4 eV on Ni, 2.3 eV on Co and 2.5 eV on Fe)", "starting_structure": "a calculated one from the Materials Project"}, "values": {"band_gap_eV": 0.0, "gap_of_one_spin_eV": 2.09, "sizes_of_the_largest_moments_within_atomic_spheres_μB": {"Fe": 3.3, "Co": 2.56, "Ni": 1.19, "O": 0.19}}, "ground_state": {"method": "r²SCAN+U", "program": "dft", "energy_above_hull_meV_per_atom": 47, "band_gap_eV": 0.0, "magnetic_order": "ferromagnetic"}, "notes_on_the_results": {"notes": ["It is a half-metal in HSE06: the minority spin has a gap of 2.09 eV, with the Fermi level about 0.4 eV above the gap's lower edge.", "In r²SCAN+U it isn't a half-metal.", "The remaining notes are on the crystal's structure and ground state.", "The crystal's relaxation began in space group R3m with 20 atoms in the primitive cell, and didn't keep that symmetry.", "The crystal comes out as a metal with its U, which suits insulators: a U favours moments, and an order of charges or orbitals that would open a gap can be missed."]}, "run_times": {"this_property": ["HSE06 single point with band energies, 2 runs (20 atoms, 64 k-points, bands at 13 k-points, spin-polarised): 1.8 to 2.6 min each on 16 vCPUs.", "PBEsol+U single point, 6 runs (20 atoms, 15 k-points, spin-polarised): 22 to 39 s each on 4 vCPUs (Intel Xeon), summing to 3.2 min.", "PBEsol+U search for the lowest filling of the orbitals (20 atoms, 15 k-points, spin-polarised, light settings): 8.4 min on 4 vCPUs (Intel Xeon).", "Together these used 1.9 vCPU-hours."]}}